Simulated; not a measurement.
{"formula": "Hf3TaRh2", "space_group": "P4/mmm", "property": "relaxed structure and formation energy", "method": {"name": "r²SCAN", "program": "dft", "known_error": "On alloys and other crystals with few anions or none in our tests, it missed measured formation enthalpies by 0.05 eV per atom and volumes by 1.5% on average. Its competing phases and elements may have used any of our builds. Put on one zero, their energies agreed within 0.13 meV per atom in nine of ten, but about one magnetic run in fifty ended in another state."}, "notes": ["A learned potential took the relaxation's first steps, and DFT finished it. No distortion of lower symmetry was looked for, except any that an order of spins or orbitals brings, so the crystal may be unstable against one.", "The values with spin–orbit coupling rest on a further run, with no atom moved. All the others leave it out.", "The hull is built from a list of measured and predicted phases of these elements, in the same method. Most of those were relaxed by a learned potential and then loosely by DFT, which in a few left the potential's cell as it was.", "In our tests the cohesive energies of 22 transition metals missed by 0.4 eV per atom on average, and a compound carries its elements' errors in proportion.", "The states at the Fermi level are averaged over about 0.1 eV.", "A label such as Hf1 counts that element's sites, in the structure's order.", "The formation energy is relative to hcp Hf, bcc Ta and fcc Rh.", "Our list of phases has no other structure of this formula, so none was compared."], "values": {"formation_energy_eV_per_atom": -0.608, "energy_above_hull_meV_per_atom": 30, "cohesive_energy_eV_per_atom": 6.93, "band_gap_eV": 0.0, "states_at_fermi_level_per_eV_per_atom": 0.57, "unenhanced_sommerfeld_coefficient_mJ_per_K2_per_mol_of_atoms": 1.34, "density_g_per_cm3": 14.16, "volume_Å3_per_atom": 18.03, "magnetic_order": "none", "formation_energy_with_spin_orbit_eV_per_atom": -0.614, "band_gap_with_spin_orbit_eV": 0.0, "states_at_fermi_level_with_spin_orbit_per_eV_per_atom": 0.58, "dimensions_of_bonding": 3, "is_polar": false, "nearest_neighbours_Å": {"Hf–Rh": 2.78, "Hf–Ta": 2.94}, "neighbours": {"Hf1": "8 Rh at 2.78 Å and 6 Hf (2 at 3.23 and 4 at 3.27 Å)", "Hf2": "4 Rh at 2.86 Å, 4 Ta at 2.94 Å and 6 Hf (1 at 3.23, 4 at 3.27 and 1 at 3.63 Å)", "Ta": "8 Hf at 2.94 Å and 4 Ta at 3.27 Å", "Rh": "8 Hf (4 at 2.78 and 4 at 2.86 Å) and 5 Rh (1 at 3.09 and 4 at 3.27 Å)"}, "shortest_distances_of_other_pairs_Å": {"Ta–Rh": 3.5}, "lowest_mixture_of_other_formulas": [{"formula": "Hf2Rh", "space_group": "I4/mmm", "share_of_atoms": 0.5, "formation_energy_eV_per_atom": -0.641, "structure_is_by_analogy": true}, {"formula": "HfRh", "space_group": "Cmcm", "share_of_atoms": 0.333, "formation_energy_eV_per_atom": -0.946, "structure_is_by_analogy": true}, {"formula": "Ta", "space_group": "P-42_1m", "share_of_atoms": 0.167, "formation_energy_eV_per_atom": -0.01, "lies_below_the_elements_reference": true, "structure_is_from": "the Materials Project"}], "energy_above_that_mixture_meV_per_atom": 30}, "structure": {"cell": {"a": 3.273, "c": 10.097}, "sites": [["Hf", "1a", 0, 0, 0], ["Hf", "2g", 0, 0, 0.3202], ["Ta", "1d", 0.5, 0.5, 0.5], ["Rh", "2h", 0.5, 0.5, 0.1532]], "relaxed_in": "r²SCAN", "before_relaxation": {"source": "a calculated one from the Alexandria database", "space_group": "P4/mmm", "cell": {"a": 3.288, "c": 10.153}, "sites": [["Hf", "1a", 0, 0, 0], ["Hf", "2g", 0, 0, 0.3207], ["Ta", "1d", 0.5, 0.5, 0.5], ["Rh", "2h", 0.5, 0.5, 0.1531]]}}, "notes_on_the_results": {"notes": ["No lower state came from starting with parallel or opposed spins."]}, "run_times": {"relaxation_and_ground_state": ["The learned potential PET-MAD, first guess at the structure, which DFT may not use (6 atoms): 9 s on 4 vCPUs (Intel Xeon).", "r²SCAN single point, 10 runs: from 8 s (6 atoms, 288 k-points, light settings) to 32 s (12 atoms, 144 k-points, spin-polarised, light settings) on 4 vCPUs (AMD EPYC), summing to 2.9 min.", "r²SCAN relaxation (6 atoms, 384 k-points, 5 steps): 18 s on 4 vCPUs (AMD EPYC).", "r²SCAN relaxation (6 atoms, 864 k-points, 4 steps): 12 s on 16 vCPUs (AMD EPYC).", "r²SCAN single point with band energies (6 atoms, 392 k-points, bands at 205 k-points): 16 s on 4 vCPUs (AMD EPYC).", "r²SCAN single point with density of states (6 atoms, 243 k-points, 1,944-point k-mesh for the density of states): 10 s on 4 vCPUs (AMD EPYC).", "r²SCAN+SOC single point with density of states (6 atoms, 243 k-points, 1,944-point k-mesh for the density of states): 25 s on 16 vCPUs (AMD EPYC).", "Together these used 25 vCPU-minutes."]}}